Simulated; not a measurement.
{"formula": "CuAsBrCl6", "space_group": "P1", "property": "electric field gradients and quadrupole couplings", "method": {"name": "r²SCAN+U+rVV10 (U = 3 eV on Cu)", "program": "dft", "known_error": "In our tests on 74 crystals, none a known magnet or with a U, 83 quadrupole couplings lay typically 10% from the measured ones, but small ones can be far off, and in four salts with nearly degenerate d orbitals Fe's Mössbauer splittings were mostly 1.6 to 3 times too large."}, "notes": ["The gradients are for atoms at rest. Vzz is the tensor's principal value of largest size. A coupling is the size of eQVzz/h, for the isotope's tabulated quadrupole moment Q (Stone, IAEA, INDC(NDS)-0833, 2021). A site's number counts its element's sites in the structure's order.", "The gradients are those of the magnetic state, whose order, uneven filling of the orbitals or slight distortion can give a site a gradient or an asymmetry that the structure's symmetry forbids. Where it makes a site's atoms differ, the largest is given. An NQR line leaves out the hyperfine field of that order, which would split it.", "The remaining notes are on the crystal's structure and ground state.", "In our tests on five chlorides and bromides, the gap in r²SCAN with a U was up to 1.5 eV too narrow.", "r²SCAN+U+rVV10 can choose the wrong magnetic order, or give one to a crystal that really has none."], "caution": "Some of these results are doubtful; see the notes after them.", "values": {"sites": {"Cu": {"Vzz_1e21_V_per_m2": -11.5, "asymmetry": 0.25, "Vzz_axis": "at 76° to its shortest bond (to Cl)", "isotope": "63Cu", "quadrupole_coupling_size_MHz": 60.9, "highest_NQR_line_MHz": 30.8}, "As": {"Vzz_1e21_V_per_m2": -16.2, "asymmetry": 0.62, "isotope": "75As", "quadrupole_coupling_size_MHz": 122, "highest_NQR_line_MHz": 64.6}, "Br": {"Vzz_1e21_V_per_m2": 130, "asymmetry": 0.01, "isotope": "79Br", "quadrupole_coupling_size_MHz": 968, "highest_NQR_line_MHz": 484}, "Cl1": {"Vzz_1e21_V_per_m2": -15.7, "asymmetry": 0.64, "isotope": "35Cl", "quadrupole_coupling_size_MHz": 31.0, "highest_NQR_line_MHz": 16.5}, "Cl2": {"Vzz_1e21_V_per_m2": -15.2, "asymmetry": 0.72, "isotope": "35Cl", "quadrupole_coupling_size_MHz": 30.0, "highest_NQR_line_MHz": 16.2}, "Cl3": {"Vzz_1e21_V_per_m2": 24.1, "asymmetry": 0.15, "isotope": "35Cl", "quadrupole_coupling_size_MHz": 47.6, "highest_NQR_line_MHz": 23.9}, "Cl4": {"Vzz_1e21_V_per_m2": 26.6, "asymmetry": 0.08, "isotope": "35Cl", "quadrupole_coupling_size_MHz": 52.6, "highest_NQR_line_MHz": 26.3}, "Cl5": {"Vzz_1e21_V_per_m2": 21.7, "asymmetry": 0.8, "isotope": "35Cl", "quadrupole_coupling_size_MHz": 42.9, "highest_NQR_line_MHz": 23.6}, "Cl6": {"Vzz_1e21_V_per_m2": 17.0, "asymmetry": 0.91, "isotope": "35Cl", "quadrupole_coupling_size_MHz": 33.7, "highest_NQR_line_MHz": 19.0}}}, "structure": {"cell": {"a": 6.799, "b": 6.889, "c": 7.23, "alpha": 105.12, "beta": 105.14, "gamma": 119.97}, "sites": [["Cu", "1a", 0, 0, 0], ["As", "1a", 0.6479, 0.4083, 0.0339], ["Br", "1a", 0.8524, 0.118, 0.4896], ["Cl", "1a", 0.0872, 0.8244, 0.2045], ["Cl", "1a", 0.2139, -0.0401, 0.8233], ["Cl", "1a", 0.4698, 0.5758, 0.9214], ["Cl", "1a", 0.62, 0.4643, 0.3324], ["Cl", "1a", 0.7118, -0.0209, 0.726], ["Cl", "1a", 0.9993, 0.2767, 0.2541]], "relaxed_in": "r²SCAN+U+rVV10 (U = 3 eV on Cu)", "starting_structure": "a calculated one from the Alexandria database"}, "ground_state": {"method": "r²SCAN+U+rVV10", "program": "dft", "energy_above_hull_meV_per_atom": 83, "magnetic_order": "antiferromagnetic"}, "notes_on_the_results": {"notes": ["By Löwdin's projections, Cu's d orbitals hold 9.45 electrons, and dxy + dx²−y² − (dxz + dyz)/2 − dz² is −0.49, with z along the axis of Vzz. These counts move charge from anions to cations, so they compare only between sites with like neighbours, and to about 0.03 electron. A positive imbalance makes Vzz more positive, but uneven p orbitals, which aren't counted, often outweigh it.", "Where the asymmetry is near 1, Vzz's sign and axis say little.", "The remaining notes are on the crystal's structure and ground state.", "The crystal's relaxation moved far from the starting structure.", "The electrons with a U may settle in several states, and this is the lowest that a search found in this cell."]}, "run_times": {"this_property": ["r²SCAN+U+rVV10 single point with electric field gradients (18 atoms, 90 k-points, spin-polarised): 99 s on 16 vCPUs (Intel Xeon).", "r²SCAN+U+rVV10 single point (18 atoms, 90 k-points, spin-polarised): 2.7 min on 16 vCPUs (Intel Xeon).", "Together these used 70 vCPU-minutes."]}}